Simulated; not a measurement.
{"material": "amorphous Si₉₅B₅ oxynitride with 5% N", "nominal_atomic_percent": {"B": 1.71, "N": 3.29, "O": 62.54, "Si": 32.46}, "how_its_cells_were_made": "The learned potential PET-MAD-S 1.6 cooled 6 melts of about 101 atoms (starting temperature 4300 to 4500 K) at 120 K/ps, with its pressure corrected to DFT's, to 45% of their starting temperature, and then to 300 K in a few ps. VASP, in r²SCAN+rVV10 without spin, then relaxed each glass's atoms and volume at 0 K. Springs kept the hot anions from pairing. So fast a quench leaves more disorder than a real glass has, and the composition may really crystallise or unmix.", "cell": "Number 1 of 6. One cell's values scatter about the glass's.", "atoms_in_the_cell": {"B": 1, "N": 3, "O": 63, "Si": 33}, "structure": {"method": "A learned potential's quench, last relaxed in r²SCAN+rVV10 by our DFT code.", "cubic_cell_side_angstrom": 11.079, "positions_angstrom": {"B": [[5.69, 9.7, 5.13]], "N": [[8.13, 3.09, 8.59], [9.67, 10.94, 1.95], [9.78, 6.31, 1.03]], "O": [[8.19, 7.48, 5.15], [1.47, 3.61, 3.54], [0.09, 7.16, 7.02], [1.95, 11.01, 0.76], [0.67, 6.05, 3.11], [10.6, 0.05, 6.35], [4.61, 9.87, 9.14], [6.21, 2.37, 5.6], [3.95, 4.89, 6.94], [5.15, 8.47, 0.28], [4.68, 1.08, 0.81], [7.03, 9.02, 9.04], [10.89, 2.66, 8.32], [2.53, 2.95, 8.05], [6.58, 0.14, 10.27], [2.95, 2.89, 1.52], [0.39, 7.42, 9.65], [7.15, 7.21, 1.5], [0.31, 9.01, 0.7], [1.5, 6.76, 0.8], [5.17, 5.85, 0.31], [2.64, 8.61, 10.37], [1.74, 9.87, 5.84], [6.27, 0.34, 7.67], [8.25, 0.98, 6.05], [8.88, 9.99, 4.71], [9.93, 4.51, 10.01], [1.48, 5.27, 7.92], [0.5, 5.02, 5.48], [5.73, 2.6, 9.99], [0.52, 1.81, 1.67], [3.34, 9.3, 2.07], [1.58, 0.69, 7.79], [1.42, 1.91, 10.19], [5.13, 4.39, 4.53], [9.35, 2.73, 2.06], [4.93, 9.13, 4.18], [4.58, 7.21, 9.19], [2.93, 5.6, 4.66], [10.64, 0.07, 10.63], [7.21, 3.56, 3.2], [0.67, 4.35, 1.13], [6.29, 8.98, 6.13], [9.92, 4.88, 7.46], [3.48, 4.87, 9.55], [9.19, 8.12, 2.86], [8.89, 8.9, 0.36], [7.25, 6.93, 7.52], [0.56, 9.49, 8.15], [7.86, 4.42, 0.6], [2.52, 8.07, 4.16], [5.05, 2.23, 3.15], [5.9, 11.04, 5.09], [4.67, 7.15, 2.55], [10.08, 1.33, 4.14], [10.89, 8.36, 4.74], [9.33, 8.32, 8.41], [6.03, 4.96, 9.04], [3.07, 0.7, 2.93], [7.1, 1.97, 1.05], [8.11, 6.55, 9.99], [5.46, 6.61, 5.59], [1.14, 10.1, 3.27]], "Si": [[2.87, 4.51, 8.09], [4.35, 5.41, 5.45], [2.32, 10.53, 2.25], [1.23, 8.01, 10.9], [8.72, 7.66, 1.42], [9.47, 0.32, 5.26], [1.44, 3.23, 1.97], [1.44, 5.11, 4.2], [6.16, 10.38, 8.95], [9.29, 8.46, 4.41], [6.65, 0.91, 6.17], [10.07, 10.02, 0.67], [9.66, 3.72, 8.58], [3.86, 8.36, 3.27], [6.03, 1.41, 11.08], [5.57, 7.18, 1.18], [6.75, 3.55, 9.2], [10.02, 1.32, 2.51], [0.21, 5.56, 6.96], [5.96, 3.09, 4.15], [3.97, 1.75, 2.1], [8.94, 5.42, 10.89], [1.26, 9.06, 4.51], [7.86, 3.22, 1.74], [0.32, 5.91, 1.53], [7.91, 7.68, 8.8], [1.29, 2.06, 8.57], [0.86, 10.57, 7.01], [6.8, 7.43, 6.06], [4.81, 5.73, 9.81], [4.22, 8.57, 10.02], [0.81, 0.89, 0.17], [10.9, 8.08, 8.3]]}}, "density": {"method": "The volume that VASP's r²SCAN+rVV10 gave after the learned potential's quench.", "known_error": "It was 4% from the measured density (root mean square) in 45 oxide glasses and dense films.", "g_per_cm3": 2.43}, "thermal_conductivity": {"method": "Calculated by the harmonic theory of Allen and Feldman, in r²SCAN+rVV10 without spin, by our plane-wave PAW DFT code. That relaxed the cell's atoms again at its volume, to 0.003 eV/Å, and found its force constants by perturbation theory, at 500 eV and Γ. They were interpolated to 4×4×4 wavevectors, with the long-ranged forces of the Born charges. A mode's diffusivity sums its couplings to the others by the heat flux, and we gave that sum's delta function a Gaussian's standard deviation of 1.5 meV, which is four spacings of the lower half of the modes. The modes have Bose–Einstein statistics, and the structure is frozen at every temperature. Anharmonicity, the long free paths of sound waves, any electrons' heat and a film's interfaces are left out.", "known_error": "It usually reads low, and it failed its check on films. For about 55 bulk oxide glasses at room temperature, it gave a median 0.8 of the measured value, and 0.65 to 1.1 for eight in ten. About a quarter of those were measured as diffusivities, which we multiplied by our own heat capacities. For 19 oxide and nitride films the median was 0.8 too, but that range was 0.5 to 1.6, and it predicted the changes between one laboratory's films no better than assuming none. In–Zn and In–Ga–Zn oxides read 0.45 to 0.75, and no oxide of Hf or Zr could be checked. Other temperatures are nearly unchecked, and the cold values can be much lower still, as Si₃N₄'s was at 100 K.", "at_300_k_w_per_m_k": 1.05, "along_x_y_and_z_at_300_k_w_per_m_k": [1.06, 1.07, 1.03], "by_temperature_w_per_m_k": {"100 K": 0.495, "150 K": 0.708, "200 K": 0.859, "250 K": 0.968, "300 K": 1.05, "400 K": 1.16, "500 K": 1.23, "600 K": 1.28}}, "dielectric_response": {"method": "Perturbation theory in r²SCAN+rVV10 by our DFT code, on a shifted 2×2×2 mesh, with the ions' part from the harmonic modes at Γ. One soft mode can dominate that part in a cell.", "known_error": "These weren't themselves checked against measurements. In 356 oxide cells both constants were a median 2% above those of a method in VASP, whose static constant erred by about 25% against measured oxides. That one was 1.6 to 1.8 times too high for five of nine films with much La or Zr, and only 0.4 to 0.6 of the four highest measured constants, those of Nb₂O₅, SrTa₂O₆, LaLuO₃ and a bismuth borate.", "electronic_dielectric_constant": 2.34, "static_dielectric_constant": 4.34, "mean_born_charges_e": {"B": 2.26, "N": -1.82, "O": -1.66, "Si": 3.26}}, "run_times": ["r²SCAN+rVV10 relaxation, perturbation theory with a field and Allen–Feldman sums in our DFT code (100 atoms): 382 s on 16 vCPUs (AMD EPYC)."]}